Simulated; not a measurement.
{"material": "amorphous In₂O₃", "defect": "Ti in place of In", "method": "These results are calculated by density functional theory, in the hybrid HSE06 unless a key names another functional. The film is modelled by 6 periodic cells, with no surface, which were chosen from 8 for a low energy and a wide gap. First the learned potential PET-MAD-S 1.6 quenched them from the melt at about 60 K/ps, with springs to keep hot anions from pairing. r²SCAN then aged each by keeping whichever of over 100 local disturbances lowered it, and r²SCAN+rVV10 relaxed it to zero stress. Plain r²SCAN then relaxed its atoms once more. Each site is a random In atom of a cell. The film only relaxes about the defect, and isn't melted or annealed with it, so an impurity that was there during growth may be bonded otherwise. Our plane-wave PAW DFT code relaxed each charge at fixed volume and spin, first in r²SCAN (500 eV) from distorted starts and from the neighbouring charges' structures, and then in HSE06 (450 eV) from the best of those, at the k-point (¼, ¼, ¼), with Γ too for the band edges. Spin–orbit coupling and zero-point motion are left out. Charged cells have Kumagai and Oba's correction, and vertical levels that of Gake et al., both in our own code, with the film's dielectric constants from perturbation theory in r²SCAN, at Γ in one to three of its cells.", "known_error": "In our tests, mostly on vacancies, H and main-group guests in oxides and nitrides, a site's thermodynamic level in HSE06 moved by 0.05 eV in VASP at the same structures (root mean square), by 0.2 in a cell four times as large, and by 0.2 with 60% more starts, which moved a mean of six sites by 0.1. Most hardly moved, and a few by 1 eV or more. Those starts moved HSE06's vertical levels by 0.4 eV, and formation energies in both HSE06 and r²SCAN by 0.2, apart from two sites in Si₃N₄. Where we compared them, HSE06's gaps of such cells lay from about 1.5 eV under measured ones (SiO₂ and AlN) to about 1 over (Nb₂O₅), so whether a level near an edge is in a real film's gap isn't settled.", "check_against_measurements": "In HSE06, eleven vertical levels in amorphous oxides were 0.9 eV from measured absorption, photoemission and detrapping energies (root mean square), which misses our bar of 0.6, though an absorption also has the attraction that these leave out. The error in a change was 1.2 eV, against 2.1 for predicting none. HSE06's thermodynamic levels in two silicate glasses failed against redox potentials in melts: under 80% of pairs were in order, and changes were worse than predicting none. A melt compensates each charge and these cells don't, and the errors follow the defect's charge, by about 1 eV for each unit.", "definitions": "A level is the Fermi level at which two relaxed charges are equal in energy, whatever barrier lies between them. A vertical level keeps the atoms of its first charge, and has no attraction between electron and hole. Each method's edges are its own highest filled and lowest empty levels of the same cell with nothing added. They can be tail states, and they and the film's own traps can lie on the miscoordinated atoms that a fast quench leaves. U is the level at which a charge gains an electron less that at which it loses one. It is given only at sites where every carrier is on or beside the defect, and the spin on the Ti changes in both steps with no bond between anions made or broken, so its mean needn't be the difference of the mean levels. A carrier counts as spread if under about half of it lies in a sphere of 15 atoms' volume. So small a cell can't hold a shallow, hydrogen-like state. A state with no unpaired electron is spin-restricted. Each method has its own state of each charge, which is the lowest that it found, except that one with a spread carrier has to be 0.7 eV lower to count, and one with a carrier trapped elsewhere 0.5 eV. Charges that weren't tried can be lower, as the film itself can trap further carriers. A bond is any contact within 0.45 Å of the covalent radii's sum that no third atom bridges at over 80°. Formation energies have the Fermi level at the method's own valence edge, and exchange atoms with ω-Ti and tetragonal In. They leave out what the glass itself gained, where undoing the defect shows a gain. If the Ti held all the change, its formal valence would be the charge plus 3. An atom's spin or share is that in its Voronoi cell.", "charges_tried": ["+1", "0", "−1"], "site": "4 of 6", "place_angstrom": [5.13, 9.48, 7.34], "bonds_of_the_In_that_was_there_in_r2scan": "O at 2.09, O at 2.13, O at 2.16, O at 2.19, O at 2.33, O at 2.34 Å", "the_host_cells_atoms_by_number_of_bonds_in_r2scan": {"In": {"5": 16, "6": 25, "7": 1}, "O": {"3": 15, "4": 48}}, "structure_before_relaxing_made_from_the_r2scan_host": {"lattice_angstrom": [[11.065, -0.025, -0.082], [-0.024, 11.405, -0.085], [-0.082, -0.088, 11.053]], "positions_angstrom": {"In1": [8.84, 1.53, 5.08], "In2": [5.05, 3.74, 8.71], "In3": [10.46, 8.5, 9.75], "In4": [7.04, 4.01, 0.15], "In5": [0.55, 2.25, 2.66], "In6": [8.77, 4.31, 2.78], "In7": [9.03, 1.55, -0.04], "In8": [0.95, 8.67, 1.76], "In9": [2.78, 7.56, 5.02], "In10": [10.3, 5.1, -0.12], "In11": [3.5, 0.3, 2.47], "In12": [4.04, 6.33, 2.35], "In13": [6.45, 11.08, 4.79], "In14": [0.79, 10.84, 4.86], "In15": [10.57, 0.5, 8.07], "In16": [8.68, 9.42, 6.64], "In17": [0.68, 5.56, 2.95], "In18": [6.05, 3.69, 5.42], "In19": [9.14, 5.66, 5.47], "In20": [1.12, 0.3, 11.08], "In21": [3.44, 1.23, 5.98], "In22": [7.94, 6.73, 8.48], "In23": [7.13, 9.77, 10.16], "In24": [9.36, 10.49, 2.14], "In25": [3.61, 3.4, 1.03], "In26": [8.83, 3.24, 8.22], "In27": [1.51, 9.59, 7.67], "In28": [0.26, 3.2, 5.63], "In29": [6.09, 9.17, 1.9], "In30": [4.16, 6.69, 7.74], "In31": [2.34, 1.89, 8.66], "In32": [6.37, 7.32, 4.93], "In33": [6.74, 1.19, 2.37], "In34": [3.03, 4.42, 5.59], "In35": [4.85, 0.81, 10.42], "In36": [8.91, 7.4, 1.44], "In37": [6.61, 1.07, 7.85], "In38": [2.28, 6.29, -0.33], "In39": [5.52, 6.6, 10.56], "In40": [0.46, 5.95, 7.73], "In41": [3.27, 9.35, 10.58], "O42": [2.46, 5.11, 1.43], "O43": [6.79, 9.26, 5.71], "O44": [5.92, 10.83, 8.83], "O45": [1.77, 0.32, 7.19], "O46": [2.2, 1.81, 1.49], "O47": [1.46, 8.16, 10.7], "O48": [3.85, 5.66, 9.51], "O49": [8.24, 0.14, 3.56], "O50": [5.25, 4.88, 1.05], "O51": [11.07, 9.81, 3.15], "O52": [3.38, 8.84, 8.47], "O53": [11.06, 6.64, 1.18], "O54": [1.44, 3.82, 3.94], "O55": [8.21, 5.45, 1.16], "O56": [10.47, 10.43, 6.42], "O57": [7.01, 3.02, 7.22], "O58": [8.24, 7.32, 6.39], "O59": [6.63, 5.13, 9.47], "O60": [3.58, 2.87, 10.08], "O61": [9.71, 6.15, 3.46], "O62": [7.8, 11.31, 0.62], "O63": [2.48, 11.9, 4.15], "O64": [3.86, 5.81, 4.33], "O65": [0.76, 5.15, 9.63], "O66": [1.99, 7.34, 3.07], "O67": [10.56, 0.79, 1.21], "O68": [7.02, 8.07, 0.27], "O69": [0.31, 10.41, 9.38], "O70": [11.19, 5.28, 5.73], "O71": [10.65, 3.9, 1.74], "O72": [10.04, 2.18, 6.87], "O73": [2.97, 0.06, 9.98], "O74": [0.15, 7.96, 7.95], "O75": [4.93, 11.21, 6.18], "O76": [8.68, 1.02, 8.98], "O77": [7.92, 2.69, 1.58], "O78": [5.33, 7.76, 3.17], "O79": [5.12, 10.16, 11.28], "O80": [4.01, 7.57, 0.57], "O81": [4.88, 1.68, 1.44], "O82": [0.49, 1.75, 9.63], "O83": [9.27, 5.19, 7.66], "O84": [5.41, 10.93, 2.96], "O85": [4.22, 2.85, 4.88], "O86": [8.98, 3.46, 10.27], "O87": [7.91, 0.17, 6.43], "O88": [4.85, 4.81, 6.9], "O89": [4.44, 1.85, 7.85], "O90": [9.27, 6.75, 10.09], "O91": [8.03, 8.84, 2.69], "O92": [10.06, 9.13, 0.68], "O93": [2.37, 6.24, 6.73], "O94": [9.25, 3.55, 4.64], "O95": [10.9, 1.33, 4.36], "O96": [4.63, 7.86, 6.05], "O97": [5.95, 7.7, 8.6], "O98": [6.3, 2.27, 9.95], "O99": [6.77, 1.96, 4.41], "O100": [7.1, 5.35, 4.65], "O101": [8.53, 9.07, 8.74], "O102": [2.01, 3.03, 6.82], "O103": [2.29, 10.34, 1.26], "O104": [1.96, 9.29, 5.66], "Ti105": [5.13, 9.48, 7.34]}}, "gap_in_hse06_ev": 2.11, "gap_in_r2scan_ev": 1.12, "levels": [{"charges": "+1/0", "above_valence_edge_in_hse06_ev": null, "below_conduction_edge_in_hse06_ev": null, "notes_on_hse06": ["Here there is no value, as a carrier is spread over the cell at charge 0."]}, {"charges": "0/−1", "above_valence_edge_in_hse06_ev": null, "below_conduction_edge_in_hse06_ev": null, "notes_on_hse06": ["Here there is no value, as a carrier is spread over the cell at charge 0 and −1."]}], "states_in_hse06": [{"charge": "+1", "unpaired_electrons": 0, "lowest_of_the_charges_tried_at_fermi_levels": "throughout the gap", "formation_energy_in_r2scan_ev": -5.6, "correction_included_in_hse06_ev": 0.04, "bonds_of_the_added_Ti": "O at 1.80, O at 1.91, O at 1.92, O at 1.98, O at 2.12, O at 2.49 Å", "unpaired_electrons_tried_in_either_method": [0], "starts": {"HSE06": 1, "r²SCAN": 6}, "largest_force_ev_per_angstrom": 0.012, "relaxed_positions_of_atoms_that_moved_over_0.15_angstrom": {"In2": [5.18, 3.59, 8.63], "In36": [8.86, 7.41, 1.28], "In37": [6.77, 1.01, 8.01], "In38": [2.06, 6.29, -0.26], "O43": [6.65, 9.29, 5.87], "O44": [6.03, 10.54, 8.49], "O48": [3.68, 5.97, 9.62], "O52": [3.54, 9.08, 8.36], "O53": [11.22, 6.56, 1.05], "O74": [0.31, 7.96, 8.05], "O75": [4.63, 10.86, 6.12], "O79": [5.21, 10.27, 11.13], "O80": [4.28, 7.84, 0.78], "O89": [4.51, 1.68, 7.85], "O98": [6.35, 2.13, 9.97], "O100": [7.06, 5.36, 4.8]}}, {"charge": "0", "unpaired_electrons": 1, "carriers": "some spread over the cell", "bonds_of_the_added_Ti": "O at 1.79, O at 1.90, O at 1.92, O at 1.98, O at 2.13, O at 2.48 Å", "atoms_with_most_spin": [{"atom": "In25", "spin": 0.02, "from_the_added_atom_angstrom": 7.3, "bonds": "O at 2.07, O at 2.08, O at 2.18, O at 2.19, O at 2.20 Å"}], "unpaired_electrons_tried_in_either_method": [1], "starts": {"HSE06": 2, "r²SCAN": 8}, "largest_force_ev_per_angstrom": 0.035, "relaxed_positions_of_atoms_that_moved_over_0.15_angstrom": {"In2": [5.17, 3.6, 8.63], "In37": [6.76, 1.01, 8.02], "In38": [2.07, 6.29, -0.27], "O43": [6.65, 9.29, 5.87], "O44": [6.03, 10.53, 8.48], "O48": [3.69, 5.95, 9.62], "O52": [3.53, 9.08, 8.36], "O53": [11.21, 6.57, 1.05], "O74": [0.29, 7.95, 8.05], "O75": [4.61, 10.86, 6.13], "O79": [5.21, 10.27, 11.13], "O80": [4.27, 7.83, 0.77], "O89": [4.5, 1.68, 7.85]}}, {"charge": "−1", "unpaired_electrons": 0, "carriers": "some spread over the cell", "bonds_of_the_added_Ti": "O at 1.79, O at 1.89, O at 1.92, O at 1.98, O at 2.13, O at 2.47 Å", "other_minima": [{"uncorrected_energy_over_this_in_hse06_ev": 0.38, "unpaired_electrons": 2}], "unpaired_electrons_tried_in_either_method": [0, 2], "starts": {"HSE06": 5, "r²SCAN": 12}, "largest_force_ev_per_angstrom": 0.03, "relaxed_positions_of_atoms_that_moved_over_0.15_angstrom": {"In2": [5.17, 3.6, 8.63], "In37": [6.75, 1.01, 8.02], "In38": [2.09, 6.28, -0.28], "O43": [6.65, 9.29, 5.85], "O44": [6.04, 10.51, 8.47], "O48": [3.7, 5.92, 9.6], "O52": [3.53, 9.07, 8.35], "O53": [11.19, 6.58, 1.07], "O74": [0.29, 7.95, 8.03], "O75": [4.6, 10.85, 6.13], "O76": [8.7, 0.88, 9.01], "O79": [5.21, 10.26, 11.12], "O80": [4.25, 7.82, 0.75], "O89": [4.51, 1.68, 7.84]}}]}